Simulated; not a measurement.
{"film": "amorphous Si₄O₅N₂", "guest": "Y", "charge": "0", "method": "Plane-wave PAW DFT in our DFT code, at Γ, in fixed periodic cells with one added atom of the guest. Many starts were proposed by a learned potential, and r²SCAN found every structure here, with a cutoff of 330 eV, coarse grids and a held total spin. Energies are single points at those structures, with a free spin and the program's search for lower electronic states, in r²SCAN, r²SCAN+rVV10 and PBEsol at 570 eV, and in HSE06 and DD-PBE0 at 510 eV. (The cutoffs are smooth, and the program's warnings quote their upper ends, 10% higher.) Another method may prefer another site, spin or path than r²SCAN's. DD-PBE0 is PBE0 with 1/ε∞ of exact exchange, here 0.39. A full shell with a wide gap was tested for a magnetic state only in r²SCAN. There is no spin–orbit coupling, and no thermal or zero-point term. A cell's highest filled and lowest empty Kohn–Sham levels are given where they lie at the guest, shifted for its images, which can put them outside the gap.", "cells": "The film is modelled by 6 periodic cells, with no surface, which were chosen from 32 for a low energy, a wide gap and few dangling bonds. First learned NEP potentials quenched them from the melt at a median rate of about 4 K/ps and a chosen density, with springs against gas molecules, and the learned PET-MAD-S 1.6 annealed those. r²SCAN, in an earlier build of our DFT code, then aged each by keeping whichever of over 100 local disturbances lowered it, and r²SCAN+rVV10 relaxed it to zero stress. This record uses 2 of them.", "check_against_measurements": "This film and charge haven't been checked. In the method's main check, which it missed, singly charged ions' barriers in SiO₂ and As₂Se₃ were about a quarter too low. Six looser comparisons were from 56% too low to 31% too high, and four disputed or doubtful measurements were missed by factors of 2 to 9.", "known_errors": "Cells' barriers scatter by a median 21% of their mean. A missed chain leaves a barrier too high, and a missed site too low. Searched twice as hard from another seed, 11 barriers under 2.8 eV moved by a mean of 7% (37% at worst). Higher ones are usually too high: 11 moved by a mean of 12% (39% at worst), mostly downwards. The RPA, at r²SCAN's structures, differed from 113 full shells' barriers by a mean of 4%, and VASP's r²SCAN from 14 barriers by 1%. In cells four times as large, 9 barriers at charge +1 moved by a mean of 1.4%, and 3 other saddles weren't found again. Real films have rarer and deeper traps, and other defects, than a few small cells do.", "film_alone": {"atoms_in_a_cell": {"N": 20, "O": 50, "Si": 40}, "density_g_per_cm3": 2.5, "r²SCAN_permittivity_at_Γ_as_a_median_of_three_cells": {"static": 4.71, "optical": 2.55}, "gap_at_Γ_eV": {"r²SCAN": 4.7, "r²SCAN+rVV10": 4.6, "PBEsol": 4.09, "HSE06": 5.65, "DD-PBE0": 7.7}}, "definitions": "A cell's barrier is the highest top on the lowest chain of hops found that takes the guest from its lowest site to a site at least 10 Å away, and counts from the lowest site. The search, in r²SCAN, pulled the guest from the low sites in many directions, ran elastic bands between some of them, converged the saddles that mattered, and relaxed to both sides of each. The other methods were run only at the first site and r²SCAN's one or two highest tops, so they can miss their own highest. It's that atom's own barrier, with no field and no other defect. The charge is the whole cell's, and the barrier has no correction for its images. The film's strain energy is that of its atoms as they stand, with the guest taken away, over the untouched film. Its lasting change compares the last site with the first, each emptied and relaxed. Two of the film's atoms count as bonded up to 0.33 Å over their covalent radii's sum, unless both are Si, Ge, B or P and they share two or more N, O or C neighbours. A bond is listed as broken or made only if their distance also changes by over 0.5 Å, and a metal's contacts with metals, Si or Ge aren't listed.", "this_charge's_mean_energy_over_the_stablest_at_mid-gap_eV": {"r²SCAN": 0.32, "HSE06": 0.64}, "mean_barrier_eV": {"r²SCAN": 3.28, "r²SCAN+rVV10": 3.26, "PBEsol": 3.02, "HSE06": 3.35, "DD-PBE0": 3.49}, "methods_spread_percent_of_r²SCAN's": 14, "methods_agree_on_the_cells'_order": true, "rates": {"about": "log₁₀ of the rate a second of such a move, from each method's mean barrier, with an assumed prefactor of 10¹³ a second, no field, and the film and the charge unchanged. An error of 0.2 eV is 1.5 powers of ten at 400 °C.", "100 °C": {"r²SCAN": -31.3, "r²SCAN+rVV10": -31.0, "PBEsol": -27.8, "HSE06": -32.2, "DD-PBE0": -34.1, "r²SCAN's_slowest_and_fastest_cells": [-39.7, -23.0]}, "400 °C": {"r²SCAN": -11.6, "r²SCAN+rVV10": -11.4, "PBEsol": -9.6, "HSE06": -12.1, "DD-PBE0": -13.1, "r²SCAN's_slowest_and_fastest_cells": [-16.2, -7.0]}}, "by_cell": {"cell 1": {"search": "223 pulls and 5 bands met 49 sites and 8 converged saddles, in 4,844 force calls, of which the last 3,673 gained little or nothing.", "barrier_eV": {"r²SCAN": 2.67, "r²SCAN+rVV10": 2.64, "PBEsol": 2.37, "HSE06": 2.68, "DD-PBE0": 2.7}, "r²SCAN": {"lowest_site": {"film's_bonds_changed": {"broken": {"Si–N": 2, "Si–O": 1}, "made": {"Si–N": 1, "Si–O": 1}}, "neighbours_Å": "N 2.23, O 2.47, O 2.63, N 2.64, O 2.74", "guest's_Bader_charge_e": 1.66, "cell's_moment_μB": 1.0, "guest's_Hirshfeld_moment_μB": 0.75, "highest_filled_level": {"over_the_film's_valence_edge_eV": 2.88, "share_on_the_guest": 0.7}, "lowest_empty_level": {"over_the_film's_valence_edge_eV": 4.49, "share_on_the_guest": 0.64}, "film's_strain_energy_eV": 5.56, "atoms_within_3.6_Å_of_the_guest_xyz": "N -1.78 -1.29 0.35; O -1.24 0.57 2.06; O 1.22 -1.24 -1.96; N 2.46 0.74 -0.64; O 0.99 2.45 0.74; Si -2.11 -0.88 1.98; Si 2.45 -0.11 -2.21; Si 2.31 2.42 -0.24; N -1.35 -1.09 -2.87; Si -0.48 1.44 3.21; O 1.02 0.86 3.33"}, "highest_top": {"distance_from_the_lowest_site_Å": 8.9, "film's_bonds_changed_since_then": "none", "neighbours_Å": "O 2.28, O 2.28, O 2.39, O 2.39, O 2.40, O 2.85, N 2.96", "guest's_Bader_charge_e": 1.68, "cell's_moment_μB": 1.0, "guest's_Hirshfeld_moment_μB": 0.7, "highest_filled_level": {"over_the_film's_valence_edge_eV": 3.0, "share_on_the_guest": 0.64}, "film's_strain_energy_eV": 7.42, "atoms_within_3.6_Å_of_the_guest_xyz": "O 0.95 0.76 -1.93; O 1.57 -0.58 1.55; O -0.88 -0.65 2.12; O -1.01 1.93 -0.98; O -2.36 -0.44 0.07; Si -0.54 1.32 -2.42; O 2.75 -0.45 -0.59; Si 0.53 -1.46 2.48; N -1.53 -0.09 -2.54; Si -2.38 -1.17 1.56; Si 2.60 0.82 -1.66; Si -2.92 -0.05 -1.50; Si 3.15 -0.51 1.00; O 0.40 -2.86 1.71"}, "hops": [{"top_eV": 1.57, "neighbours_at_the_top_Å": "O 2.25, O 2.36, O 2.48, O 2.69, O 3.12", "next_site_eV": 1.16, "neighbours_there_Å": "O 2.43, O 2.49, O 2.49, O 2.60, N 2.64, O 2.86, O 3.14", "guest_moves_Å": 4.7, "film's_largest_move_Å": 0.5, "lesser_sites_passed": 2}, {"top_eV": 1.56, "neighbours_at_the_top_Å": "O 2.35, O 2.40, O 2.44, O 2.47", "next_site_eV": 1.35, "neighbours_there_Å": "O 2.38, O 2.46, O 2.47, N 2.74, O 2.76, O 2.94", "guest_moves_Å": 2.5, "film's_largest_move_Å": 0.3}, {"top_eV": 2.67, "neighbours_at_the_top_Å": "O 2.28, O 2.28, O 2.39, O 2.39, O 2.40, O 2.85, N 2.96", "next_site_eV": 1.35, "neighbours_there_Å": "O 2.37, O 2.48, O 2.56, O 2.66, O 2.88, O 2.90, N 2.99, N 3.14", "guest_moves_Å": 4.7, "film's_largest_move_Å": 0.3, "lesser_sites_passed": 1}], "film's_bonds_changed_at_the_end": "none", "lasting_change_in_the_film_eV": 0.0}}, "cell 2": {"search": "11 paths that a learned potential proposed, 1673 pulls (475 of them drawing together atoms of the film that had lost a bond) and 30 bands met 381 sites and 103 converged saddles, in 49,426 force calls, of which the last 14,731 gained little or nothing.", "barrier_eV": {"r²SCAN": 3.9, "r²SCAN+rVV10": 3.87, "PBEsol": 3.66, "HSE06": 4.02, "DD-PBE0": 4.28}, "r²SCAN": {"lowest_site": {"film's_bonds_changed": {"broken": {"Si–N": 2, "Si–O": 2}, "made": {"Si–N": 1}}, "neighbours_Å": "O 2.10, O 2.10, N 2.31, O 2.49, O 2.63, O 2.73", "cell's_moment_μB": 1.0, "guest's_Hirshfeld_moment_μB": 0.01, "highest_filled_level": {"over_the_film's_valence_edge_eV": 1.01, "share_on_the_guest": 0.0}, "lowest_empty_level": {"over_the_film's_valence_edge_eV": 3.47, "share_on_the_guest": 0.01}, "film's_strain_energy_eV": 9.84, "atoms_within_3.6_Å_of_the_guest_xyz": "O -0.67 -1.83 0.78; O 0.81 0.71 1.81; N -2.14 0.12 -0.87; O 2.02 -1.24 0.76; O 1.30 2.22 -0.58; O -0.70 2.54 0.72; Si 2.00 -0.28 2.13; O -0.76 1.41 -2.80; Si -2.25 1.27 -2.08; O 1.64 -2.73 -1.20; Si 0.73 3.33 0.55; Si -3.19 -1.21 -0.84"}, "highest_top": {"distance_from_the_lowest_site_Å": 4.0, "film's_bonds_changed_since_then": {"broken": {"Si–N": 1, "Si–O": 1}, "made": {"Si–O": 2}}, "neighbours_Å": "O 1.99, O 2.41, O 2.47, O 2.58, O 2.62, O 2.64, O 2.66, N 3.16", "guest's_Bader_charge_e": 2.22, "cell's_moment_μB": 1.0, "guest's_Hirshfeld_moment_μB": 0.12, "lowest_empty_level": {"over_the_film's_valence_edge_eV": 2.28, "share_on_the_guest": 0.13}, "film's_strain_energy_eV": 11.34, "atoms_within_3.6_Å_of_the_guest_xyz": "O 0.43 -1.63 1.06; O -1.86 0.12 -1.53; O -2.15 -1.03 0.63; O -0.11 0.62 2.50; O 1.57 -1.45 -1.52; O 1.96 1.20 1.29; O 0.32 0.42 -2.61; Si -2.69 0.64 -0.21; N -0.80 2.83 1.16; Si 1.54 0.50 2.75; Si 1.73 -2.23 1.74; Si -1.27 0.38 -3.04; Si 1.46 -0.72 -2.98; Si -0.99 2.03 2.66; O -1.10 -3.30 -0.24; Si -2.09 -2.68 0.90"}, "hops": [{"top_eV": 3.66, "neighbours_at_the_top_Å": "O 2.16, O 2.18, O 2.25, N 2.41, O 2.49, O 2.62, O 2.71", "next_site_eV": 2.62, "neighbours_there_Å": "O 2.04, O 2.17, O 2.33, N 2.52, O 2.57, O 2.71, O 2.74, O 2.89", "guest_moves_Å": 3.8, "film's_largest_move_Å": 1.4, "lesser_sites_passed": 8}, {"top_eV": 3.9, "neighbours_at_the_top_Å": "O 1.99, O 2.41, O 2.47, O 2.58, O 2.62, O 2.64, O 2.66, N 3.16", "next_site_eV": 2.85, "neighbours_there_Å": "O 2.03, O 2.44, O 2.55, O 2.55, O 2.56, O 2.84, N 2.92, O 3.12", "guest_moves_Å": 3.7, "film's_largest_move_Å": 1.6, "lesser_sites_passed": 3}, {"top_eV": 3.83, "neighbours_at_the_top_Å": "O 2.06, O 2.62, O 2.67, O 2.67, O 2.68, N 2.69, O 2.95", "next_site_eV": 2.33, "neighbours_there_Å": "O 2.03, O 2.25, O 2.31, O 2.46, N 2.74, O 3.11", "guest_moves_Å": 1.4, "film's_largest_move_Å": 1.7, "lesser_sites_passed": 1}, {"top_eV": 3.32, "neighbours_at_the_top_Å": "O 2.21, O 2.26, O 2.37, N 2.56, O 2.67, O 2.79, N 2.84, O 3.13", "next_site_eV": 0.87, "neighbours_there_Å": "O 2.02, O 2.11, N 2.25, N 2.52, O 2.65", "guest_moves_Å": 1.7, "film's_largest_move_Å": 1.5, "lesser_sites_passed": 1}, {"top_eV": 3.03, "neighbours_at_the_top_Å": "O 2.28, N 2.29, O 2.30, O 2.51, N 2.73, Si 2.86, O 2.88", "next_site_eV": 2.06, "neighbours_there_Å": "N 2.25, O 2.34, O 2.41, N 2.42, O 3.07", "guest_moves_Å": 0.4, "film's_largest_move_Å": 1.5, "lesser_sites_passed": 5}, {"top_eV": 3.23, "neighbours_at_the_top_Å": "O 2.29, O 2.38, O 2.77, N 2.92", "next_site_eV": 2.61, "neighbours_there_Å": "O 2.32, O 2.33, N 2.35, O 2.39, O 2.43, O 2.61, N 2.81", "guest_moves_Å": 7.6, "film's_largest_move_Å": 0.4, "lesser_sites_passed": 3}], "film's_bonds_changed_at_the_end": {"broken": {"Si–N": 2}, "made": {"Si–N": 1, "Si–O": 2}}, "lasting_change_in_the_film_eV": -0.01}}}, "doubts": ["Some of these results are doubtful; see the notes after them."], "notes_on_the_results": {"doubts": ["In cell 2 the guest leaves the film damaged, so a lower way probably exists, which may be a collective one."]}, "run_times": ["further relaxations at one charge, in r²SCAN at the searches' cutoff, in our DFT code, 2 runs (111 atoms): 107 to 110 s each on one H100.", "a stretch of the search for hops, in r²SCAN at the searches' cutoff, in our DFT code, 6 runs (111 atoms): 23 to 4,220 s each on one H100.", "single points in r²SCAN, with the search for lower states, in our DFT code, 7 runs (110 to 111 atoms): 125 to 864 s each on 8 vCPUs (AMD EPYC, AMD EPYC 9755, Intel Xeon).", "single points in r²SCAN, then r²SCAN+rVV10, then PBEsol, with the search for lower states, in our DFT code, 5 runs (111 atoms): 123 to 313 s each on 8 vCPUs (AMD EPYC, AMD EPYC 9755).", "single points in HSE06, then DD-PBE0, with the search for lower states, in our DFT code, 5 runs (111 atoms): 23 to 44 s each on one H100.", "relaxations of the film with the guest taken out, in r²SCAN at the searches' cutoff, in our DFT code, 2 runs (110 atoms): 336 to 488 s each on 4 vCPUs (AMD EPYC, AMD EPYC 9755).", "searches for saddles and their ends with a learned potential, and not DFT, 2 runs (111 atoms): 350 to 847 s each on one shared H100.", "saddles from proposed paths, in r²SCAN at the searches' cutoff, in our DFT code (111 atoms): 381 s on one H100.", "bands that could complete a lower chain, in r²SCAN at the searches' cutoff, in our DFT code (111 atoms): 135 s on one H100."]}